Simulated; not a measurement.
{"formula": "Sr2Pd2Pt", "space_group": "Immm", "property": "Bader charges", "method": {"name": "r²SCAN, with Bader's analysis of the density", "program": "our DFT code", "known_error": "In our tests on over 100 crystals, our DFT code's and VASP's mean charges of an element differed by 0.01 e in the median, and by about 0.3 e at most, in perchlorates, where our DFT code's match a calculation with all the electrons."}, "notes": ["A Bader charge is not an oxidation state: in a salt it's usually smaller, and in an alloy it also counts how the atoms share the space.", "Our own script averages the atoms' charges, and gives any maximum of the density on a bond between two like atoms of a non-metal or metalloid to those atoms.", "Electrons between the atoms, as in an electride, count as an atom's unless the density has a maximum there.", "The values leave out spin–orbit coupling."], "structure": {"cell": {"a": 4.638, "b": 5.543, "c": 8.992}, "sites": [["Sr", "4i", 0, 0, 0.3022], ["Pd", "4g", 0, 0.2538, 0], ["Pt", "2b", 0, 0.5, 0.5]], "relaxed_in": "r²SCAN", "starting_structure": "a calculated one from the Alexandria database"}, "values": {"mean_charges_e": {"Sr": 1.35, "Pd": -0.79, "Pt": -1.11}, "mean_basin_volumes_Å3": {"Sr": 18.9, "Pd": 24.2, "Pt": 29.4}}, "ground_state": {"method": "r²SCAN", "program": "our DFT code", "energy_above_hull_meV_per_atom": 39, "magnetic_order": "none"}, "run_times": {"this_property": ["Our DFT code, r²SCAN single point with Bader charges (5 atoms, 784 k-points): 18 s on 4 vCPUs (AMD EPYC)."]}}